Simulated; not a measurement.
{"series": "Crystals in P6_3/mcm with 4+6 Y and 6 X in the primitive cell: Hall coefficients", "what_changes": "the element X, and at times its site or the structure's type", "about": "These values are gathered from the members' own records, and the series may have further members that aren't given here. A pair of members is compared in the methods that have both. The methods disagree on it if two put it in opposite orders, each by more than any stated margin, and it's otherwise too close to tell if one is within that margin. Signs are counted likewise. A percentage is null where the mean size is within the margin. Agreement between methods doesn't show that they're right.", "quantities": [{"quantity": "the mean weak-field Hall coefficient at 295 K, for equal mean free paths, in 1e-10 m³/C", "methods_and_checks": ["Plane-wave PAW DFT, on perfect crystals at zero pressure, some of which may really be disordered, or stable only at another pressure or temperature. The main method is r²SCAN. Every method takes the main one's 0 K lattice. The transport is semiclassical, and the scattering isn't calculated: all states are assumed to have equal paths. The mean is a third of the Hall tensor's trace, and is negative for electrons. Our Hall coefficients missed their lab check, which was fixed beforehand for equal paths. In 15 nonmagnetic compounds at room temperature, two of them silicides and none an aluminide, the main method's differed from the measured ones by a median 59%, with one sign wrong, and 5 of 14 elements' signs were wrong too. For equal times the compounds' differed by 57%, with no sign wrong. With the phonons' own scattering they differed by 39%, with no sign wrong, in the 14 that gave a value. Most of the measurements are of films or were read off figures, and three doubtful ones were left out. Other studies of three of our worst misses, which we looked for only afterwards, differ from those used by up to tenfold and lie nearer to ours, so these figures may overstate our errors up to twofold."], "members": [{"member": "Y5Si3 (P6_3/mcm)", "note": "In HSE06 the program warned of a possible lower state, with a gap or unpaired spins, though true metals can get that warning too. None was searched for.", "r²SCAN": -15.9, "PBEsol": -15.4, "LAK": -15.2, "HSE06": -14.3, "r²SCAN with spin–orbit coupling": -16.1}, {"member": "Y5Ge3 (P6_3/mcm)", "note": "In HSE06 the program warned of a possible lower state, with a gap or unpaired spins, though true metals can get that warning too. None was searched for.", "r²SCAN": -16.2, "PBEsol": -16.8, "LAK": -14.4, "HSE06": -15.0, "r²SCAN with spin–orbit coupling": -16.0}, {"member": "Y5Ir3 (P6_3/mcm)", "note": "In r²SCAN the search found a spin-polarised state 0.1 meV an atom lower, with next to no net moment on any atom. It wasn't taken, so the values are those of the state without spin. r²SCAN tends to overstate metals' magnetism, so the real crystal may have no such state. In HSE06 the program warned of a possible lower state, with a gap or unpaired spins, though true metals can get that warning too. None was searched for. In r²SCAN its bands' parts of the mean Hall coefficient for equal paths nearly cancel, so unequal scattering could change even its sign.", "r²SCAN": -4.55, "PBEsol": -4.28, "LAK": -3.93, "HSE06": -3.4, "r²SCAN with spin–orbit coupling": 4.65}, {"member": "Y5Pt3 (P6_3/mcm)", "note": "In HSE06 the program warned of a possible lower state, with a gap or unpaired spins, though true metals can get that warning too. None was searched for. The mean Hall coefficient's sign depends on the scattering: r²SCAN's for equal paths is the opposite of that for equal times, and so may be wrong. In r²SCAN its bands' parts of the mean Hall coefficient for equal paths nearly cancel, so unequal scattering could change even its sign. In r²SCAN its ρλ differs 2.4-fold between directions, so a polycrystal's Hall coefficient can lie far from this mean. In LAK the Hall tensor's terms change sharply with energy, which our row of energies may not resolve, so at 295 K it may be 10% off or more.", "r²SCAN": 0.161, "PBEsol": -0.075, "LAK": 0.553, "HSE06": 1.44, "r²SCAN with spin–orbit coupling": -2.64}, {"member": "Y5Tl3 (P6_3/mcm)"}]}, {"quantity": "the mean weak-field Hall coefficient at 295 K, for equal relaxation times, in 1e-10 m³/C", "methods_and_checks": ["Plane-wave PAW DFT, on perfect crystals at zero pressure, some of which may really be disordered, or stable only at another pressure or temperature. The main method is r²SCAN. Every method takes the main one's 0 K lattice. The transport is semiclassical, and the scattering isn't calculated: all states are assumed to have equal times. The mean is a third of the Hall tensor's trace, and is negative for electrons. Our Hall coefficients missed their lab check, which was fixed beforehand for equal paths. In 15 nonmagnetic compounds at room temperature, two of them silicides and none an aluminide, the main method's differed from the measured ones by a median 59%, with one sign wrong, and 5 of 14 elements' signs were wrong too. For equal times the compounds' differed by 57%, with no sign wrong. With the phonons' own scattering they differed by 39%, with no sign wrong, in the 14 that gave a value. Most of the measurements are of films or were read off figures, and three doubtful ones were left out. Other studies of three of our worst misses, which we looked for only afterwards, differ from those used by up to tenfold and lie nearer to ours, so these figures may overstate our errors up to twofold."], "members": [{"member": "Y5Si3 (P6_3/mcm)", "note": "In HSE06 the program warned of a possible lower state, with a gap or unpaired spins, though true metals can get that warning too. None was searched for.", "r²SCAN": -22.7, "PBEsol": -26.9, "LAK": -19.6, "HSE06": -17.0, "r²SCAN with spin–orbit coupling": -23.8}, {"member": "Y5Ge3 (P6_3/mcm)", "note": "In HSE06 the program warned of a possible lower state, with a gap or unpaired spins, though true metals can get that warning too. None was searched for.", "r²SCAN": -21.2, "PBEsol": -25.3, "LAK": -15.6, "HSE06": -17.6, "r²SCAN with spin–orbit coupling": -20.5}, {"member": "Y5Ir3 (P6_3/mcm)", "note": "In r²SCAN the search found a spin-polarised state 0.1 meV an atom lower, with next to no net moment on any atom. It wasn't taken, so the values are those of the state without spin. r²SCAN tends to overstate metals' magnetism, so the real crystal may have no such state. In HSE06 the program warned of a possible lower state, with a gap or unpaired spins, though true metals can get that warning too. None was searched for. In r²SCAN its bands' parts of the mean Hall coefficient for equal paths nearly cancel, so unequal scattering could change even its sign.", "r²SCAN": -1.72, "PBEsol": -2.2, "LAK": -1.4, "HSE06": -0.77, "r²SCAN with spin–orbit coupling": 4.06}, {"member": "Y5Pt3 (P6_3/mcm)", "note": "In HSE06 the program warned of a possible lower state, with a gap or unpaired spins, though true metals can get that warning too. None was searched for. The mean Hall coefficient's sign depends on the scattering: r²SCAN's for equal paths is the opposite of that for equal times, and so may be wrong. In r²SCAN its bands' parts of the mean Hall coefficient for equal paths nearly cancel, so unequal scattering could change even its sign. In r²SCAN its ρλ differs 2.4-fold between directions, so a polycrystal's Hall coefficient can lie far from this mean. In LAK the Hall tensor's terms change sharply with energy, which our row of energies may not resolve, so at 295 K it may be 10% off or more.", "r²SCAN": -0.331, "PBEsol": -0.146, "LAK": 0.011, "HSE06": 0.782, "r²SCAN with spin–orbit coupling": -0.776}, {"member": "Y5Tl3 (P6_3/mcm)"}]}, {"quantity": "the transverse magnetoresistance at 295 K, in 10 T and for a path of 10 nm, in %", "methods_and_checks": ["Plane-wave PAW DFT, on perfect crystals at zero pressure, some of which may really be disordered, or stable only at another pressure or temperature. The main method is r²SCAN. Every method takes the main one's 0 K lattice. The transport is semiclassical, and the scattering isn't calculated: all states are assumed to have equal paths. It's a mean over three axes at right angles, and has no lab check."], "members": [{"member": "Y5Si3 (P6_3/mcm)", "note": "In HSE06 the program warned of a possible lower state, with a gap or unpaired spins, though true metals can get that warning too. None was searched for.", "r²SCAN": 2.0, "PBEsol": 2.4, "LAK": 2.0, "HSE06": 2.1, "r²SCAN with spin–orbit coupling": 2.1}, {"member": "Y5Ge3 (P6_3/mcm)", "note": "In HSE06 the program warned of a possible lower state, with a gap or unpaired spins, though true metals can get that warning too. None was searched for.", "r²SCAN": 2.0, "PBEsol": 1.9, "LAK": 2.0, "HSE06": 1.9, "r²SCAN with spin–orbit coupling": 2.0}, {"member": "Y5Ir3 (P6_3/mcm)", "note": "In r²SCAN the search found a spin-polarised state 0.1 meV an atom lower, with next to no net moment on any atom. It wasn't taken, so the values are those of the state without spin. r²SCAN tends to overstate metals' magnetism, so the real crystal may have no such state. In HSE06 the program warned of a possible lower state, with a gap or unpaired spins, though true metals can get that warning too. None was searched for.", "r²SCAN": 3.2, "PBEsol": 3.7, "LAK": 3.3, "HSE06": 3.7, "r²SCAN with spin–orbit coupling": 2.7}, {"member": "Y5Pt3 (P6_3/mcm)", "note": "In HSE06 the program warned of a possible lower state, with a gap or unpaired spins, though true metals can get that warning too. None was searched for.", "r²SCAN": 2.7, "PBEsol": 2.5, "LAK": 2.8, "HSE06": 2.9, "r²SCAN with spin–orbit coupling": 2.0}, {"member": "Y5Tl3 (P6_3/mcm)"}]}]}